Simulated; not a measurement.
{"formula": "Na6(PO4)2·H2O", "space_group": "C2/c", "property": "effective masses", "method": {"name": "r²SCAN without spin–orbit coupling or phonons, as the bare bands' conductivity masses, averaged over each edge's carriers at 300 K", "program": "The DFT code and BoltzTraP2 26.3.1"}, "notes": ["A carrier's mass is the harmonic mean over directions.", "The distance to the next band is the least at one k-point, among the states within 0.1 eV of the edge.", "A density-of-states mass gives the effective density of states at 300 K, and can lie under the conductivity mass where a band isn't parabolic.", "Values are capped at 50 mₑ. A heavier mass is only rough, and the interpolation's noise can make it far too light.", "The remaining notes are on the crystal's structure and ground state.", "The gap in r²SCAN is typically 20 to 30% too narrow, by our tests."], "caution": "Some of these results are doubtful; see the notes after them.", "values": {"electron_mass_mₑ": 0.5, "electron_masses_by_direction_mₑ": {"at 31° from the normal to the ab plane": 0.49, "along b": 0.5, "at 31° from a": 0.51}, "electron_density_of_states_mass_mₑ": 0.49, "effective_density_of_conduction_states_at_300_K_per_cm3": 8.7e+18, "conduction_bottom_at": "Γ", "distance_to_the_next_conduction_band_eV": 0.47, "hole_mass_mₑ": 27, "hole_masses_by_direction_mₑ": {"at 8° from a": 17, "along b": 29, "at 8° from the normal to the ab plane": "over 50"}, "hole_density_of_states_mass_mₑ": 20, "effective_density_of_valence_states_at_300_K_per_cm3": 2.3e+21, "valence_top_at": "Γ", "distance_to_the_next_valence_band_eV": 0.0}, "structure": {"cell": {"a": 9.544, "b": 5.396, "c": 16.846, "beta": 102.96}, "sites": [["Na", "8f", -0.0011, 0.0948, 0.0983], ["Na", "8f", 0.1485, 0.3316, 0.7845], ["Na", "8f", 0.1837, 0.4731, 0.952], ["H", "8f", 0.0834, 0.1513, 0.2717], ["P", "8f", 0.1576, 0.3872, 0.6132], ["O", "4e", 0, 0.0425, 0.25], ["O", "8f", 0.0314, 0.4785, 0.6487], ["O", "8f", 0.1015, 0.2332, 0.5351], ["O", "8f", 0.2454, 0.3884, 0.0936], ["O", "8f", 0.2428, 0.2819, 0.3238]], "relaxed_in": "r²SCAN", "starting_structure": "a measured one from the Crystallography Open Database"}, "ground_state": {"method": "r²SCAN", "program": "dft", "energy_above_hull_meV_per_atom": 0, "magnetic_order": "none"}, "notes_on_the_results": {"notes": ["Holes, whose edge lies at Γ: 17.2 mₑ at 8° from a, 28.8 along b and 52 at 8° from the normal to the ab plane, with a harmonic mean of 26.8. Their density-of-states mass, with all bands and valleys, is 20.3 mₑ. Two bands meet at the edge."], "on_the_method": {"known_error": "We have no test on bands as narrow as its holes', whose masses depend strongly on the functional, and whose real carriers often hop as small polarons, while in our tests the electrons' masses of 12 semiconductors were 8% off HSE06's."}}, "run_times": {"this_property": ["r²SCAN single point with band energies, 6 runs (38 atoms, 24 k-points): from 9 s (bands at 42 k-points) to 56 s (bands at 320 k-points) on 16 vCPUs (AMD EPYC), summing to 3.1 min.", "BoltzTraP2, band interpolation and Boltzmann transport (38 atoms, 14 bands, 405 irreducible k-points): 26 s on 4 vCPUs (AMD EPYC).", "Together these used 52 vCPU-minutes."]}}